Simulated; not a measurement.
{"formula": "AuGeS", "space_group": "Amm2", "property": "electric field gradients and quadrupole couplings", "method": {"name": "r²SCAN", "program": "dft", "known_error": "These runs use's own PAW data, which differ from the ground state's."}, "notes": ["The gradients are for atoms at rest. Vzz is the tensor's principal value of largest size. A coupling is the size of eQVzz/h, for the isotope's tabulated quadrupole moment Q (Stone, IAEA, INDC(NDS)-0833, 2021).", "Spin–orbit coupling is left out, which can move the gradients at and beside Au. In our tests it moved some heavy elements' by next to nothing, and Bi's in Bi₂Se₃ by over half."], "caution": "Some of these results are doubtful; see the notes after them.", "values": {"sites": {"Au": {"Vzz_1e21_V_per_m2": 24.9, "asymmetry": 0.03, "Vzz_axis": "along b", "isotope": "197Au", "quadrupole_coupling_size_MHz": 330, "highest_NQR_line_MHz": 165}, "Ge": {"Vzz_1e21_V_per_m2": 7.69, "asymmetry": 0.79, "isotope": "73Ge", "quadrupole_coupling_size_MHz": 36.5, "highest_NQR_line_MHz": 5.76}, "S": {"Vzz_1e21_V_per_m2": -7.49, "asymmetry": 0.48, "isotope": "33S", "quadrupole_coupling_size_MHz": 12.6, "highest_NQR_line_MHz": 6.53}}}, "structure": {"cell": {"a": 3.918, "b": 3.377, "c": 9.887}, "sites": [["Au", "2a", 0, 0, 0], ["Ge", "2b", 0.5, 0, 0.1534], ["S", "2b", 0.5, 0, 0.8153]], "relaxed_in": "r²SCAN", "starting_structure": "a calculated one from the Alexandria database"}, "ground_state": {"method": "r²SCAN", "program": "dft", "energy_above_hull_meV_per_atom": 92, "magnetic_order": "none"}, "notes_on_the_results": {"notes": ["By Löwdin's projections in the DFT code, Au's d orbitals hold 9.63 electrons, and dxy + dx²−y² − (dxz + dyz)/2 − dz² is −0.15, with z along the axis of Vzz. These counts move charge from anions to cations, so they compare only between sites with like neighbours, and to about 0.03 electron. A positive imbalance makes Vzz more positive, but uneven p orbitals, which aren't counted, often outweigh it.", "The gradient at Au is less sure than the known error says. Those of linear gold(I) were 11 to 38% too small, and those of square-planar gold(III) up to 1.9 mm/s off, most of all where the measured one is near zero.", "At Ge and S, a coarser mesh of k-points may change the gradient by up to a quarter, or by 0.04 × 10²¹ V/m² where it is small."]}, "run_times": {"this_property": ["r²SCAN single point with electric field gradients (3 atoms, 15,360 k-points): 3.0 min on 4 vCPUs (Intel Xeon).", "r²SCAN single point with electric field gradients on a coarser k-mesh as a check (3 atoms, 6,048 k-points): 31 s on 4 vCPUs (Intel Xeon).", "r²SCAN single point (3 atoms, 3,300 k-points): 45 s on 4 vCPUs (Intel Xeon).", "Together these used 17 vCPU-minutes."]}}